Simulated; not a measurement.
{"formula": "Y5Mg4Pd", "space_group": "P4/mmm", "property": "relaxed structure and formation energy", "method": {"name": "r²SCAN", "program": "dft", "known_error": "On alloys and other crystals with few anions or none in our tests, it missed measured formation enthalpies by 0.05 eV per atom and volumes by 1.5% on average. Its competing phases and elements may have used any of our builds. Put on one zero, their energies agreed within 0.13 meV per atom in nine of ten, but about one magnetic run in fifty ended in another state."}, "notes": ["A learned potential took the relaxation's first steps, and DFT finished it. No distortion of lower symmetry was looked for, except any that an order of spins or orbitals brings, so the crystal may be unstable against one.", "The hull is built from a list of measured and predicted phases of these elements, in the same method. Most of those were relaxed by a learned potential and then loosely by DFT, which in a few left the potential's cell as it was.", "In our tests the cohesive energies of 22 transition metals missed by 0.4 eV per atom on average, and a compound carries its elements' errors in proportion.", "The states at the Fermi level are averaged over about 0.1 eV.", "A label such as Y1 counts that element's sites, in the structure's order.", "The formation energy is relative to hcp Y (ferromagnetic in r²SCAN, unlike the real metal; the moments lower that metal by about 40 meV per Y atom), hcp Mg and fcc Pd (ferromagnetic in r²SCAN, unlike the real metal; the moments lower that metal by about 10 meV per Pd atom).", "Our list of phases has no other structure of this formula, so none was compared."], "caution": "Some of these results are doubtful; see the notes after them.", "structure": {"cell": {"a": 3.684, "c": 19.345}, "sites": [["Y", "1a", 0, 0, 0], ["Y", "2g", 0, 0, 0.2075], ["Y", "2g", 0, 0, 0.4153], ["Mg", "2h", 0.5, 0.5, 0.1041], ["Mg", "2h", 0.5, 0.5, 0.3092], ["Pd", "1d", 0.5, 0.5, 0.5]], "relaxed_in": "r²SCAN", "before_relaxation": {"source": "a calculated one from the Alexandria database", "space_group": "P4/mmm", "cell": {"a": 3.721, "c": 18.831}, "sites": [["Y", "1a", 0, 0, 0], ["Y", "2g", 0, 0, 0.2066], ["Y", "2g", 0, 0, 0.4132], ["Mg", "2h", 0.5, 0.5, 0.1036], ["Mg", "2h", 0.5, 0.5, 0.3079], ["Pd", "1d", 0.5, 0.5, 0.5]]}}, "values": {"formation_energy_eV_per_atom": -0.26, "energy_above_hull_meV_per_atom": 23, "cohesive_energy_eV_per_atom": 3.41, "band_gap_eV": 0.0, "states_at_fermi_level_per_eV_per_atom": 0.74, "unenhanced_sommerfeld_coefficient_mJ_per_K2_per_mol_of_atoms": 1.75, "density_g_per_cm3": 4.1, "volume_Å3_per_atom": 26.25, "magnetic_order": "ferromagnetic", "kind_of_order_is_decided_in_this_method": false, "net_moment_μB_per_formula_unit": 0.74, "dimensions_of_bonding": 3, "is_polar": false, "nearest_neighbours_Å": {"Y–Pd": 3.08, "Y–Mg": 3.26}, "neighbours": {"Y1": "8 Mg at 3.29 Å and 4 Y at 3.68 Å", "Y2": "8 Mg (4 at 3.26 and 4 at 3.28 Å) and 4 Y at 3.68 Å", "Y3": "4 Pd at 3.08 Å, 5 Y (1 at 3.28 and 4 at 3.68 Å) and 4 Mg at 3.32 Å", "Mg1": "8 Y (4 at 3.28 and 4 at 3.29 Å) and 4 Mg at 3.68 Å", "Mg2": "8 Y (4 at 3.26 and 4 at 3.32 Å), 4 Mg at 3.68 Å and 1 Pd at 3.69 Å", "Pd": "8 Y at 3.08 Å, 4 Pd at 3.68 Å and 2 Mg at 3.69 Å"}, "lowest_mixture_of_other_formulas": [{"formula": "Y11Mg9Pd4", "space_group": "Cmmm", "share_of_atoms": 0.48, "formation_energy_eV_per_atom": -0.403, "structure_is_by_analogy": true}, {"formula": "YMg", "space_group": "Pm-3m", "share_of_atoms": 0.4, "formation_energy_eV_per_atom": -0.112, "structure_is_from": "the Materials Project"}, {"formula": "Y4MgPd", "space_group": "F-43m", "share_of_atoms": 0.12, "formation_energy_eV_per_atom": -0.369, "structure_is_from": "the Materials Project"}], "energy_above_that_mixture_meV_per_atom": 23}, "notes_on_the_results": {"notes": ["The relaxed crystal is itself among the listed phases, one from Alexandria.", "The magnetic order is undecided, since the lowest states are too close to rank with confidence. DFT often gives a metal weak moments that the real one lacks, so this one's may not be real."]}, "run_times": {"relaxation_and_ground_state": ["The learned potential PET-MAD, first guess at the structure, which DFT may not use (10 atoms): 11 s on 4 vCPUs (AMD EPYC).", "r²SCAN single point, 9 runs (10 atoms): from 13 s (128 k-points, light settings) to 34 s (288 k-points, spin-polarised, light settings) on 4 vCPUs (AMD EPYC), summing to 3.1 min.", "r²SCAN single point, 8 runs (spin-polarised): from 17 s (20 atoms, 64 k-points, light settings) to 2.6 min (40 atoms, 72 k-points, light settings) on 16 vCPUs, summing to 5.5 min.", "r²SCAN relaxation, 3 runs (10 atoms, 5 steps): from 16 s (144 k-points, spin-polarised) to 25 s (392 k-points, spin-polarised) on 16 vCPUs (AMD EPYC), summing to 59 s.", "r²SCAN single point with band energies (10 atoms, 392 k-points, bands at 100 k-points, spin-polarised): 23 s on 16 vCPUs (AMD EPYC).", "Together these used 2.0 vCPU-hours."]}}